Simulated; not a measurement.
{"formula": "KCoScBr6", "space_group": "C2", "property": "Bader charges", "method": {"name": "r²SCAN+U+rVV10 (U = 2.3 eV on Co), with Bader's analysis of the density", "program": "our DFT code", "known_error": "In our tests on over 100 crystals, our DFT code's and VASP's mean charges of an element differed by 0.01 e in the median, and by about 0.3 e at most, in perchlorates, where our DFT code's match a calculation with all the electrons."}, "notes": ["A Bader charge is not an oxidation state: in a salt it's usually smaller, and in an alloy it also counts how the atoms share the space.", "Our own script averages the atoms' charges, and gives any maximum of the density on a bond between two like atoms of a non-metal or metalloid to those atoms.", "The remaining notes are on the crystal's structure and ground state.", "The crystal's structure is within 0.1 Å of space group P312.", "In our tests on five chlorides and bromides, the gap in r²SCAN with a U was up to 1.5 eV too narrow.", "r²SCAN+U+rVV10 can choose the wrong magnetic order, or give one to a crystal that really has none.", "With a U, an order of the d orbitals can distort a crystal far more than it really does."], "caution": "The crystal's structure or ground state is in some doubt; see the notes after the results.", "structure": {"cell": {"a": 6.771, "b": 11.768, "c": 7.027, "beta": 90.19}, "sites": [["K", "2a", 0, 0, 0], ["Co", "2b", 0, 0.6665, 0.5], ["Sc", "2b", 0, 0.3336, 0.5], ["Br", "4c", 0.1259, 0.5023, 0.7177], ["Br", "4c", 0.1805, 0.8145, 0.714], ["Br", "4c", 0.1884, 0.1838, 0.7156]], "relaxed_in": "r²SCAN+U+rVV10 (U = 2.3 eV on Co)", "starting_structure": "a calculated one from the Alexandria database"}, "values": {"mean_charges_e": {"K": 0.86, "Co": 1.16, "Sc": 1.93, "Br": -0.66}, "mean_basin_volumes_Å3": {"K": 21.9, "Co": 11.6, "Sc": 10.3, "Br": 38.6}}, "ground_state": {"method": "r²SCAN+U+rVV10", "program": "our DFT code", "energy_above_hull_meV_per_atom": 27, "magnetic_order": "antiferromagnetic", "kind_of_order_is_decided_in_this_method": false}, "notes_on_the_results": {"notes": ["The remaining notes are on the crystal's structure and ground state.", "The crystal's relaxation began in space group P312 with 9 atoms in the primitive cell, and didn't keep that symmetry.", "The magnetic order is undecided, since the lowest states are too close to rank with confidence.", "The gap depends on the order: in r²SCAN+U+rVV10 and on the same k-points, another state, with a net moment of 3.0 μB per formula unit, has a gap that is 0.07 eV narrower."]}, "run_times": {"this_property": ["Our DFT code, r²SCAN+U+rVV10 single point with Bader charges (18 atoms, 90 k-points, spin-polarised): 72 s on 16 vCPUs (Intel Xeon)."]}}